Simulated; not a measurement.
{"formula": "ZrW2O8", "space_group": "P-3m1", "property": "Raman spectrum", "method": {"name": "harmonic modes at Γ, from force constants by displacements in r²SCAN+rVV10, and Born charges and Raman tensors by perturbation theory in r²SCAN, with Placzek's formula for a powder's areas at 532 nm and 300 K, off resonance", "program": "The DFT code, with our own scripts for the modes, their symmetries and their areas", "known_error": "In our tests on 40 insulators, half of 110 measured Raman lines were met within 1.4%, and nine in ten within 7%; the line of largest area was the one that is measured strongest in 8 of 10 crystals (whose spectra we took from memory), and no efficiency was set against a measured one."}, "notes": ["Strongest means of largest area. Widths aren't calculated, and a narrow line may stand taller.", "Only a few kinds of bond are examined in naming a mode's motion, so it may also stretch others.", "The values leave out spin–orbit coupling.", "The remaining notes are on the crystal's structure and ground state.", "In a wide-gap oxide of Ti, V, Nb, Ta, Mo or W, the gap in r²SCAN+rVV10 is typically 0 to 15% below the measured edge of absorption, by our tests."], "caution": "Some of these results are doubtful; see the notes after them.", "values": {"lines_allowed_by_symmetry": 9, "strongest_line_cm-1": 787, "strongest_line_percent_of_area": 50, "strongest_line_efficiency_1e-9_per_cm_per_sr": 460, "total_efficiency_1e-9_per_cm_per_sr": 920, "lines": [{"frequency_cm-1": 35, "symmetry": "Eg", "area_percent_of_strongest": null, "kinetic_energy_and_motion": "O 79%, W 21%; turns WO₄ groups"}, {"frequency_cm-1": 133, "symmetry": "A1g", "area_percent_of_strongest": 18, "kinetic_energy_and_motion": "W 87%; shifts WO₄ groups"}, {"frequency_cm-1": 143, "symmetry": "Eg", "area_percent_of_strongest": 10, "kinetic_energy_and_motion": "W 54%, O 46%; shifts WO₄ groups"}, {"frequency_cm-1": 332, "symmetry": "Eg", "area_percent_of_strongest": 8, "kinetic_energy_and_motion": "O 100%; bends WO₄ groups"}, {"frequency_cm-1": 345, "symmetry": "A1g", "area_percent_of_strongest": 2, "kinetic_energy_and_motion": "O 97%; bends WO₄ groups"}, {"frequency_cm-1": 347, "symmetry": "Eg", "area_percent_of_strongest": 14, "kinetic_energy_and_motion": "O 85%, W 15%; bends WO₄ groups"}, {"frequency_cm-1": 787, "symmetry": "Eg", "area_percent_of_strongest": 100, "kinetic_energy_and_motion": "O 90%; stretches W–O antisymmetrically"}, {"frequency_cm-1": 946, "symmetry": "A1g", "area_percent_of_strongest": 21, "kinetic_energy_and_motion": "O 90%; stretches W–O antisymmetrically"}, {"frequency_cm-1": 1048, "symmetry": "A1g", "area_percent_of_strongest": 25, "kinetic_energy_and_motion": "O 100%; stretches W–O symmetrically"}], "optical_modes_by_where_symmetry_allows_them": {"Raman": "4A1g + 5Eg", "infrared": "4A2u + 5Eu", "neither Raman nor infrared": "A1u + A2g"}, "mean_electronic_permittivity": 3.72}, "structure": {"cell": {"a": 5.955, "c": 5.417}, "sites": [["Zr", "1a", 0, 0, 0], ["W", "2d", "1/3", "2/3", 0.3132], ["O", "2d", "1/3", "2/3", 0.631], ["O", "6i", 0.1675, 0.8325, 0.2133]], "relaxed_in": "r²SCAN+rVV10", "starting_structure": "a calculated one from the Alexandria database"}, "ground_state": {"method": "r²SCAN+rVV10", "program": "dft", "energy_above_hull_meV_per_atom": 82, "magnetic_order": "none"}, "notes_on_the_results": {"notes": ["Its lines under 50 cm⁻¹ aren't counted among the strongest, in the shares or in the efficiencies. They lie close to the laser's own line, and their areas go nearly as the inverse square of an unsure frequency. As calculated, and in percent of the strongest line above 50 cm⁻¹, the area is 3 at 35 cm⁻¹.", "For the three strongest lines above 50 cm⁻¹, the sites with at least 15% of the kinetic energy are: O2 (90%) in the Eg line at 787 cm⁻¹; O2 (87%) in the A1g line at 1048 cm⁻¹; O1 (79%) in the A1g line at 946 cm⁻¹. An element's sites are numbered in the structure's order.", "Its harmonic spectrum, by frozen waves, has a mode of 39i cm⁻¹ at H, so the crystal may distort at 0 K, and all of this is for the undistorted structure.", "The remaining notes are on the crystal's structure and ground state.", "The crystal's relaxation moved far from the starting structure.", "Another structure of this formula, one built by analogy with a form of ZrMo₂O₈, in space group C2/m, lies 20 meV per atom below the crystal."]}, "run_times": {"this_property": ["r²SCAN+rVV10 finite-difference Γ-point phonons with their ground state (11 atoms, 80 k-points): 27 s on 16 vCPUs (AMD EPYC).", "r²SCAN DFPT permittivity and Born charges with their ground state (11 atoms, 80 k-points, further k-points of its own for the field's response): 9 s on 16 vCPUs (AMD EPYC).", "r²SCAN DFPT Raman tensors and χ⁽²⁾ with their ground state (11 atoms, 3×3×3 k-mesh, 4×4×4 k-mesh for the density and further k-points of its own for the field's response): 33 s on 16 vCPUs (Intel Xeon).", "Together these used 18 vCPU-minutes."]}}